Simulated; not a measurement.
{"series": "Capture at the (-1/-2) level of Zn_Al in α-Al₂O₃, alone and with a neighbouring defect", "what_changes": "the neighbour", "about": "These values are gathered from the members' own records, and the series may have further members that aren't given here. A pair of members is compared in the methods that have both. The methods disagree on it if two put it in opposite orders, each by more than any stated margin, and it's otherwise too close to tell if one is within that margin. Signs are counted likewise. A percentage is null where the mean size is within the margin. Agreement between methods doesn't show that they're right.", "quantities": [{"quantity": "the level above the valence band, in eV", "methods_and_checks": ["DFT, in supercells of 120 to 224 sites, with the screened hybrid HSE06, r²SCAN with 1/ε∞ of exact exchange (DD-r²SCAN), the middle-range hybrid HISS and plain r²SCAN. Each has its own band edges and its own curves, along the line between the two charges' minima. A small v is a vacancy. HSE06's levels passed their lab check, missing 55 measured ones, mostly in Si, Ge and GaN, by 0.13 eV on average (10% of the gap), while HISS's and r²SCAN's failed it. HSE06's differences within a host missed by 0.14 eV, nearly their own mean size, its only three in oxides were about 0.4 eV too shallow, and no gate oxide or silicon nitride was checked."], "members": [{"member": "Zn_Al–v_Al", "note": "Its own record has further notes.", "HSE06": 1.81, "DD-r²SCAN": 2.88, "HISS": 2.34, "r²SCAN": 1.17}, {"member": "Zn_Al–H_i", "note": "-1 is never the stable charge. Its own record has further notes.", "HSE06": 5.25, "DD-r²SCAN": 6.38, "HISS": 5.9, "r²SCAN": 4.53}, {"member": "C_Al–Zn_Al", "note": "Its own record has further notes. In C_Al–Zn_Al(-1), C has left its site. In C_Al–Zn_Al(-2), C has left its site.", "HSE06": 5.42, "DD-r²SCAN": 6.66, "HISS": 6.18, "r²SCAN": 4.64}, {"member": "F_O–Zn_Al", "note": "-1 is never the stable charge. Its own record has further notes. In F_O–Zn_Al(-2), F has left its site.", "HSE06": 6.55, "DD-r²SCAN": 7.85, "HISS": 7.33, "r²SCAN": 5.77}, {"member": "Mg_Al–Zn_Al", "note": "Its own record has further notes.", "HSE06": 1.7, "DD-r²SCAN": 2.67, "HISS": 2.15, "r²SCAN": 1.36}, {"member": "Ca_Al–Zn_Al", "note": "Its own record has further notes.", "HSE06": 1.94, "DD-r²SCAN": 2.87, "HISS": 2.34, "r²SCAN": 1.43}, {"member": "Zn_Al–Zn_Al", "note": "Its own record has further notes.", "HSE06": 1.73, "DD-r²SCAN": 2.63, "HISS": 2.11, "r²SCAN": 1.46}, {"member": "Ge_Al–Zn_Al", "note": "-1 is never the stable charge. Its own record has further notes.", "HSE06": 5.66, "DD-r²SCAN": 6.82, "HISS": 6.31, "r²SCAN": 4.92}, {"member": "Hf_Al–Zn_Al", "note": "Its own record has further notes.", "HSE06": 7.66, "DD-r²SCAN": 9.0, "HISS": 8.51, "r²SCAN": 6.84}], "agreement": {"margin": 0.03, "all methods": {"on_each_member's_sign": {"agree": 9, "disagree": 0}, "on_each_pair's_order": {"agree": 31, "disagree": 3, "too_close_to_tell": 2}}, "DD-r²SCAN against HSE06": {"on_each_member's_sign": {"agree": 9, "disagree": 0}, "on_each_pair's_order": {"agree": 34, "disagree": 0, "too_close_to_tell": 2}, "mean_difference": 1.12, "mean_absolute_difference_as_percent_of_the_mean_size": 26.6, "mean_absolute_difference_in_changes_between_members_as_percent_of_their_mean_size": 7.1}, "HISS against HSE06": {"on_each_member's_sign": {"agree": 9, "disagree": 0}, "on_each_pair's_order": {"agree": 34, "disagree": 0, "too_close_to_tell": 2}, "mean_difference": 0.606, "mean_absolute_difference_as_percent_of_the_mean_size": 14.4, "mean_absolute_difference_in_changes_between_members_as_percent_of_their_mean_size": 7.6}, "r²SCAN against HSE06": {"on_each_member's_sign": {"agree": 9, "disagree": 0}, "on_each_pair's_order": {"agree": 32, "disagree": 2, "too_close_to_tell": 2}, "mean_difference": -0.622, "mean_absolute_difference_as_percent_of_the_mean_size": 14.8, "mean_absolute_difference_in_changes_between_members_as_percent_of_their_mean_size": 8.4}}}, {"quantity": "the mean of the two charges' relaxation energies, in eV", "methods_and_checks": ["DFT, in supercells of 120 to 224 sites, with the screened hybrid HSE06, r²SCAN with 1/ε∞ of exact exchange (DD-r²SCAN), the middle-range hybrid HISS and plain r²SCAN. Each has its own band edges and its own curves, along the line between the two charges' minima. A small v is a vacancy. These missed their lab check: 20 in HSE06, mostly in GaN, were too large by 0.17 eV on average (53% of their mean), as an offset and not a factor, though changes within a host were good to 28%."], "members": [{"member": "Zn_Al–v_Al", "note": "Its own record has further notes.", "HSE06": 1.14, "DD-r²SCAN": 1.58, "HISS": 1.58, "r²SCAN": 0.66}, {"member": "Zn_Al–H_i", "note": "-1 is never the stable charge. Its own record has further notes.", "HSE06": 2.04, "DD-r²SCAN": 2.25, "HISS": 2.26, "r²SCAN": 1.94}, {"member": "C_Al–Zn_Al", "note": "Its own record has further notes. In C_Al–Zn_Al(-1), C has left its site. In C_Al–Zn_Al(-2), C has left its site.", "HSE06": 2.71, "DD-r²SCAN": 2.92, "HISS": 2.91, "r²SCAN": 2.68}, {"member": "F_O–Zn_Al", "note": "-1 is never the stable charge. Its own record has further notes. In F_O–Zn_Al(-2), F has left its site. r²SCAN's rests on an extended curve.", "HSE06": 2.24, "DD-r²SCAN": 2.36, "HISS": 2.42, "r²SCAN": 2.23}, {"member": "Mg_Al–Zn_Al", "note": "Its own record has further notes.", "HSE06": 0.94, "DD-r²SCAN": 1.36, "r²SCAN": 0.78}, {"member": "Ca_Al–Zn_Al", "note": "Its own record has further notes.", "HSE06": 1.25, "DD-r²SCAN": 1.46, "HISS": 1.46, "r²SCAN": 0.81}, {"member": "Zn_Al–Zn_Al", "note": "Its own record has further notes.", "HSE06": 0.86, "DD-r²SCAN": 1.25, "HISS": 1.21, "r²SCAN": 0.72}, {"member": "Ge_Al–Zn_Al", "note": "-1 is never the stable charge. Its own record has further notes.", "HSE06": 1.73, "DD-r²SCAN": 1.86, "HISS": 1.89, "r²SCAN": 1.65}, {"member": "Hf_Al–Zn_Al", "note": "Its own record has further notes.", "HSE06": 1.52, "DD-r²SCAN": 1.98, "HISS": 1.96, "r²SCAN": 1.39}]}, {"quantity": "the classical barrier to capturing an electron, in eV, where the level is in the gap and the curves give one under 2.5", "methods_and_checks": ["DFT, in supercells of 120 to 224 sites, with the screened hybrid HSE06, r²SCAN with 1/ε∞ of exact exchange (DD-r²SCAN), the middle-range hybrid HISS and plain r²SCAN. Each has its own band edges and its own curves, along the line between the two charges' minima. A small v is a vacancy. These missed their lab check: half of 16 in HSE06 were 0.12 to 2.3 eV where the measured activation energy is under 0.09, so a high one doesn't show that the real capture is slow."], "members": [{"member": "Zn_Al–v_Al", "note": "Its own record has further notes. HSE06's is over 2.5. In HSE06 the carrier moves to other atoms on the way to the conduction band, and the curves follow it."}, {"member": "Zn_Al–H_i", "note": "-1 is never the stable charge. Its own record has further notes.", "HSE06": 0.09, "r²SCAN": 0.06}, {"member": "C_Al–Zn_Al", "note": "Its own record has further notes. In C_Al–Zn_Al(-1), C has left its site. In C_Al–Zn_Al(-2), C has left its site.", "HSE06": 0.0, "DD-r²SCAN": 0.07, "HISS": 0.04, "r²SCAN": 0.0}, {"member": "F_O–Zn_Al", "note": "-1 is never the stable charge. Its own record has further notes. In F_O–Zn_Al(-2), F has left its site.", "HSE06": 0.06, "DD-r²SCAN": 0.0, "HISS": 0.01, "r²SCAN": 0.09}, {"member": "Mg_Al–Zn_Al", "note": "Its own record has further notes. HSE06's is over 2.5."}, {"member": "Ca_Al–Zn_Al", "note": "Its own record has further notes. HSE06's is over 2.5."}, {"member": "Zn_Al–Zn_Al", "note": "Its own record has further notes. HSE06's is over 2.5."}, {"member": "Ge_Al–Zn_Al", "note": "-1 is never the stable charge. Its own record has further notes. DD-r²SCAN's rests on an extended curve.", "HSE06": 0.07, "r²SCAN": 0.04}, {"member": "Hf_Al–Zn_Al", "note": "Its own record has further notes.", "HISS": 0.22, "r²SCAN": 0.23}]}, {"quantity": "the classical barrier to capturing a hole, in eV, where the level is in the gap and the curves give one under 2.5", "methods_and_checks": ["DFT, in supercells of 120 to 224 sites, with the screened hybrid HSE06, r²SCAN with 1/ε∞ of exact exchange (DD-r²SCAN), the middle-range hybrid HISS and plain r²SCAN. Each has its own band edges and its own curves, along the line between the two charges' minima. A small v is a vacancy. These missed their lab check: half of 16 in HSE06 were 0.12 to 2.3 eV where the measured activation energy is under 0.09, so a high one doesn't show that the real capture is slow."], "members": [{"member": "Zn_Al–v_Al", "note": "Its own record has further notes. HSE06's is 0.1 to 0.2, by where the extension begins. DD-r²SCAN's and HISS's rest on an extended curve. In HSE06 the range of the hole's barrier includes an extension from a point at which two orbitals seem to mix, which tends to be too high. In r²SCAN the carrier moves to other atoms on the way to the valence band, and the curves follow it."}, {"member": "Zn_Al–H_i", "note": "-1 is never the stable charge. Its own record has further notes."}, {"member": "C_Al–Zn_Al", "note": "Its own record has further notes. In C_Al–Zn_Al(-1), C has left its site. In C_Al–Zn_Al(-2), C has left its site."}, {"member": "F_O–Zn_Al", "note": "-1 is never the stable charge. Its own record has further notes. In F_O–Zn_Al(-2), F has left its site. HSE06's is over 2.5."}, {"member": "Mg_Al–Zn_Al", "note": "Its own record has further notes. DD-r²SCAN's and r²SCAN's rest on an extended curve."}, {"member": "Ca_Al–Zn_Al", "note": "Its own record has further notes. DD-r²SCAN's rests on an extended curve."}, {"member": "Zn_Al–Zn_Al", "note": "Its own record has further notes. DD-r²SCAN's rests on an extended curve."}, {"member": "Ge_Al–Zn_Al", "note": "-1 is never the stable charge. Its own record has further notes. HSE06's is over 2.5."}, {"member": "Hf_Al–Zn_Al", "note": "Its own record has further notes. HSE06's is over 2.5."}]}]}